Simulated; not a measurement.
{"property": "core-level binding energies and their shifts (XPS)", "surface": "bare Ir(111)", "species": "H2O (water), adsorbed whole. Its O is bonded to 1 Ir of the surface.", "structure_from": "r²SCAN+rVV10 in our DFT code relaxed it, after a search with a learned potential. It's the lowest structure found in which the adsorbate stays whole, and its reactions, which may lead lower, weren't searched for. In that functional it lies at -0.65 eV from the clean slab and the free adsorbate.", "series": ["Core levels after adsorption of the hydrides of C, N, O and F on bare Ir(111), changing the element", "Core levels after adsorption of the hydrides of group 16 on bare Ir(111), changing the element", "Core levels after adsorption of water and the alcohols, ROH, on bare Ir(111), changing the group R", "Core levels after adsorption of OHx on bare Ir(111), changing the number of H", "Core levels after adsorption of oxidants on bare Ir(111), changing the oxidant", "Core levels after adsorption of H2O on the close-packed faces of bare metals, changing the metal"], "slab": "The slab was cut from the bulk crystal, with 4 atomic layers. The lowest 2 are held at the bulk's places. Here its cell has 64 Ir, O and 2 H in all, on 1.02 nm², which makes 0.98 of the added species per nm².", "definition": "A binding energy is the energy that takes one electron out of that atom's core shell, with the other electrons relaxed and the nuclei held, as in the main line of an X-ray photoelectron spectrum (XPS). It counts from the Fermi level. For a shift from a gas, the clean face's work function is added. A shift is this line less the other, so that a positive one is a higher binding energy. Its initial-state part is the change in the depth of the shell's Kohn–Sham level without a hole, and its final-state part is the rest, which is negative where the hole is better screened. Satellites, multiplets and vibrations are left out.", "method": "Plane-wave PAW DFT in VASP 6.6.1, in r²SCAN, RPBE and PBEsol, all on that one structure, with a cutoff of 450 eV, real-space projectors, Gaussian smearing of 0.15 eV, a shifted 3×3 mesh, and the Coulomb kernel cut off across the vacuum. The PAW files are Ir, O and H. Each energy is the difference of two self-consistent total energies, with and without the hole (ΔSCF). The hole is spherical and has no spin, and the rest of the core is frozen. The runs have no spin. The electron goes to the Fermi level. Our own classical correction, for a charge and its mirror image with the calculated dipole, takes out the repulsion of the hole's periodic images. Charges are Bader's, from critic2, and count the hole's own. They're only a rough guide to a shift, since a hole makes its atom's basin swell, and the border between two atoms of one element moves easily. So a species' gain of Bader electrons overstates what the hole draws from the slab, most of all where its atom is bonded to the surface. A bond here is a distance within about 0.4 Å of the sum of two covalent radii.", "scale": "The calculation gives only differences, so each functional is made to match one measured line of each element, which no shift depends on: O 1s at 539.9 eV in H2O gas (as given by Ozaki et al., 2016); Ir 4f7/2 at 60.8 eV from the Fermi level in iridium (as given by the X-Ray Data Booklet).", "known_errors": "Our lab check was on faces of metals, clean and with atoms or small molecules. r²SCAN missed 19 measured shifts of the substrate's own top atoms by 0.07 eV on average, or 20% of their mean size (RPBE by 0.06 eV and PBEsol by 0.06 eV), and by 0.1 at most, and had the right sign in 15 of the 15 of 0.2 eV or more. It missed 34 binding energies by 0.20 eV on average, or 0.05% (RPBE by 0.26 eV and PBEsol by 0.27 eV), and by 0.7 at most. In a change of those from one species or surface to another it missed by 0.29 eV, or 23% of the changes' mean size. That met our own marks. On the molecules by which we chose the PAW files, r²SCAN's shifts differed on average from those of all-electron PySCF, whose whole core relaxes, by 0.03 eV for O (2%; 8 molecules; 0.05 eV in the final-state part alone). No all-electron calculation has tested the frozen core of Ir. In tests on Al, Cu or Ru, a line moved by 0.02 eV on average and 0.07 at most with the holes twice as far apart, at the same coverage (6 holes, in PBEsol); by 0.01 eV on average and 0.02 at most with a finer k-mesh (6 holes, in PBEsol); by 0.04 eV on average and 0.14 at most with a cutoff of 600 eV and exact projectors (6 holes, in r²SCAN). At the top of a tall species the holes' distance moved one by 0.11 eV. No thicker slab of a metal was tested. No shift of a surface species from a free molecule was checked against measurements, and such a one also has the error of the face's vacuum level. The lines are for this coverage, and include the field of the species in the other cells. In three PBEsol tests outside metals, a quarter of the coverage moved a line by 0.14 to 0.37 eV, or 14 to 27% of the species' change to the vacuum level. A line also depends on its structure: bonds 0.02 Å shorter moved one molecule's Hf 4f by 0.22 eV.", "substrate": {"about": "Its own lines are of a hole in a supercell of 64 atoms of the bulk crystal, at the slab's calculated lattice. The scales' crystals have lattices of their own, so even a pure metal's line can differ a little from the one that sets its scale.", "binding_energy_eV": {"Ir 4f7/2": {"r²SCAN": 60.81, "RPBE": 60.81, "PBEsol": 60.81}}, "clean_face's_work_function_eV": {"r²SCAN": 5.56, "RPBE": 5.35, "PBEsol": 5.64}, "work_function_with_the_species_in_r²SCAN_eV": 4.96}, "lines": [{"line": "O 1s", "atom": "O1", "which_is": "O in H2O, bonded to 2 H, and to Ir of the surface", "atoms_like_it_with_itself": 1, "bond_lengths_ang": {"H": [0.97, 0.97], "surface Ir": [2.26]}, "height_over_the_clean_face's_outermost_heavy_atom_ang": 2.3, "binding_energy_eV": {"r²SCAN": 533.13, "RPBE": 533.09, "PBEsol": 533.04}, "shifts": [{"from": "free H2O's O bonded to 2 H", "eV": {"r²SCAN": -1.21, "RPBE": -1.46, "PBEsol": -1.22}, "initial-state_part_in_r²SCAN_eV": 2.8, "final-state_part_in_r²SCAN_eV": -4.01}], "in_r²SCAN": {"bader_charge_without_and_with_the_hole_e": [-1.22, -0.96], "species'_gain_of_bader_electrons_with_the_hole": 0.46, "correction_for_the_hole's_images_already_included_eV": -0.02}}, {"line": "Ir 4f7/2", "atom": "Ir2", "which_is": "surface Ir bonded to 9 Ir, and to O of the species", "atoms_like_it_with_itself": 1, "bond_lengths_ang": {"Ir": "2.69 to 2.74", "species O": [2.26]}, "height_over_the_clean_face's_outermost_heavy_atom_ang": 0.0, "binding_energy_eV": {"r²SCAN": 60.64, "RPBE": 60.61, "PBEsol": 60.64}, "shifts": [{"from": "the substrate's own line", "eV": {"r²SCAN": -0.17, "RPBE": -0.19, "PBEsol": -0.17}, "initial-state_part_in_r²SCAN_eV": -0.19, "final-state_part_in_r²SCAN_eV": 0.02}], "in_r²SCAN": {"bader_charge_without_and_with_the_hole_e": [0.1, -0.06], "correction_for_the_hole's_images_already_included_eV": 0.0}}], "agreement_of_the_functionals": {"shifts_whose_sign_they_agree_on": 2, "shifts_whose_sign_they_disagree_on": 0, "their_mean_span": "0.14 eV, or 20% of the shifts' mean size"}, "clean_face's_top_atoms'_binding_energies_in_r²SCAN_eV": ["Ir bonded to 9 Ir, 0.0 Å deep: 60.34", "Ir bonded to 12 Ir, 2.2 Å deep: 60.96"], "structure": {"about": "In Å, with z along the outward normal. The atoms with lines are numbered, and the rest of the species and the slab's nearest atoms follow.", "cell_ang": [[10.844, 0.0, 0.0], [-5.422, 9.391, 0.0], [0.0, 0.0, 20.0]], "atoms": ["O1 0.00 0.00 0.00", "Ir2 0.00 -0.05 -2.26", "H 0.80 0.50 0.20", "H -0.74 0.59 0.20", "Ir 0.00 -1.60 -4.45", "Ir -1.35 0.74 -4.46", "Ir 1.35 0.74 -4.46", "Ir 1.37 -2.40 -2.31", "Ir -1.37 -2.40 -2.31", "Ir 2.73 -0.04 -2.30", "Ir 1.36 2.32 -2.31", "Ir -2.73 -0.04 -2.30", "Ir -1.36 2.33 -2.30"]}, "run_times": ["the ground state of a slab in VASP, in PBEsol and then RPBE and then r²SCAN (67 atoms): 2,333 s on 16 vCPUs (AMD EPYC).", "a core hole of a slab in VASP, in PBEsol and then RPBE and then r²SCAN, 2 runs (67 atoms): 1,281 to 1,694 s each on 16 vCPUs (AMD EPYC)."]}